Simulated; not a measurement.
{"formula": "Ca5GaAl4Si5", "space_group": "P-6m2", "property": "optical response and colour of a metal", "method": {"name": "r²SCAN", "program": "dft", "known_error": "In our tests on 21 metals, its reflectance near 633 nm missed the measured one by 4 percentage points in the median, but by 19 to 28 in copper, TiN and AuAl₂, and in an earlier test by 38 in VN."}, "notes": ["The spectrum is that of independent particles, without local fields or spin–orbit coupling. The free electrons' damping isn't calculated, but taken as 0.1 eV. The transitions between bands are smeared by 0.1 eV, and their lifetimes, which would smooth peaks and dips, are left out.", "A reflectance is a flat surface's at normal incidence, and the colour is that of its mirror reflection in daylight. They and ε are means over polarisations. The film is free-standing and has that mean ε, and the sunlight is AM1.5G. The sphere is far smaller than the wavelength, and a value for a range is a mean over photon energy. The dip is the lowest clear local minimum from 390 to 750 nm, and its place is only rough.", "The lowest plasmon is taken as the first energy at which ε₁ rises through zero with an ε₂ under 2, or under 5 if that zero is sharp. The strongest peak of energy loss can lie far higher. Over 8 eV ε₁ often grazes zero, so the plasmon can be many eV wide, and another zero could have counted. Its energy hasn't been tested against measurement."], "structure": {"cell": {"a": 4.176, "c": 21.936}, "sites": [["Ca", "1a", 0, 0, 0], ["Ca", "2g", 0, 0, 0.1995], ["Ca", "2g", 0, 0, 0.4016], ["Ga", "1d", "1/3", "2/3", 0.5], ["Al", "2h", "1/3", "2/3", 0.3051], ["Al", "2i", "2/3", "1/3", 0.0907], ["Si", "1f", "2/3", "1/3", 0.5], ["Si", "2h", "1/3", "2/3", 0.1064], ["Si", "2i", "2/3", "1/3", 0.2963]], "relaxed_in": "r²SCAN", "starting_structure": "a calculated one, made by putting other elements into a structure from the Materials Project or the Crystallography Open Database and relaxing it with the learned potential PET-OMat"}, "values": {"unscreened_plasma_energy_of_free_electrons_eV": 3.6, "least_unscreened_plasma_energy_over_polarisations_eV": 2.35, "polarisation_of_plasmon_and_onset": "across c", "lowest_plasmon_eV": 13.84, "interband_onset_eV": null, "reflectance_percent": {"450 nm": 44, "550 nm": 39, "633 nm": 37, "650 nm": 36}, "permittivity_at_633_nm": {"ε1": 6.8, "ε2": 9.2}, "dip_in_reflectance": {"wavelength_nm": 700, "reflectance_percent": 34}, "interband_ε2": {"0.5 eV": 21, "0.75 eV": 13, "1 eV": 14, "1.25 eV": 13, "1.5 eV": 8.6, "2 eV": 8.9, "3 eV": 12, "5 eV": 6.9}, "colour_CIELAB": {"L*": 69, "a*": -2, "b*": -4, "C*": 5}, "sunlight_absorbed_by_an_opaque_piece_percent": 55, "daylight_through_a_10_nm_film_percent": 40, "width_of_hyperbolic_range_eV": 0.0, "absorption_of_a_small_sphere_in_water_um2_per_um3": {"400 to 700 nm": 13, "700 to 1350 nm": 9.5}, "mean_interband_ε2_from_800_to_2500_nm": 13}, "ground_state": {"method": "r²SCAN", "program": "dft", "energy_above_hull_meV_per_atom": 10, "magnetic_order": "none"}, "notes_on_the_results": {"notes": ["The free electrons' plasma energy is 3.60 eV (4.1 across c and 2.4 along c). The plasmon is given for light polarised across c, where the crystal conducts best. That polarisation's ε₁ first rises through zero at 1.01 eV, but with an ε₂ of 13 that is too damped to count as a plasmon. The lowest zero that is sharp, or has little loss, is the plasmon at 13.84 eV.", "Up to 8 eV, the mean ε₂ of the transitions between bands has local peaks of 18 at 2.6 eV and 20 at 3.6 eV. For light polarised across c, the ε₂ of the transitions between bands is already over 1 at 0.3 eV, the lowest energy that is looked at, so no onset is given. A clear window, in which it stays under 1 just above the plasmon, is looked for only where the plasmon lies under 5 eV.", "At 633 nm, by axis, ε is 9.4 + 7.5i across c and 1.4 + 13i along c. Depending on the polarisation, it reflects 33% across c and 44% along c, a contrast of 11 points.", "Between 0.5 and 5 eV, a small sphere of it in water absorbs with its most prominent peak at 2.92 eV, where its cross-section for each volume is 18 μm² per μm³ and ε is 2.9 + 5.3i for the polarisation that absorbs most. By 5 eV that cross-section has risen further, to 67. The sphere's plasmon needs ε₁ near −3.5 and a small ε₂.", "From 3.54 eV to 4.78 eV, ε₁ is negative for one polarisation and positive for another, and that is the widest of several such stretches. But to count as hyperbolic it has to be larger in size than ε₂ in both, and no such range is 0.05 eV wide. Within that stretch it comes nearest at 3.81 eV, where ε is −8.3 + 20i across c and 4.2 + 9.8i along c."]}, "run_times": {"this_property": ["r²SCAN single point with independent-particle optics (15 atoms, 242 k-points, 169 bands, k·p interpolation between the k-points): 2.6 min on 4 vCPUs (AMD EPYC)."]}}